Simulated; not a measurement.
{"formula": "Rb2CdPu3O12", "space_group": "P1", "property": "band gap", "method": {"name": "HSE06, without phonons or spin–orbit coupling", "program": "dft", "known_error": "We have no test on such magnets, and in our tests on four magnetic dioxides of actinides HSE06 missed the measured gap by 0.3 eV on average."}, "notes": ["Spin–orbit coupling, which is left out, splits a partly filled f shell, and may change this gap markedly.", "Coordinates of k are in the reciprocal axes of the conventional cell.", "The remaining notes are on the crystal's structure and ground state.", "A partly filled 5f shell has several states in r²SCAN, and a calculation can end in one that is up to 0.1 eV per atom above the lowest, with another gap and another ranking of the magnetic orders. An order of the 5f electrons can distort a crystal far more here than it really does: in our tests it strained a cubic one by 3.5%.", "r²SCAN puts the filled 5f levels of plutonium too high and the empty ones too low, so the real gap may be much wider than r²SCAN's, as it was by 1.5 to 2 eV in our tests of three dioxides.", "r²SCAN can choose the wrong magnetic order, or give one to a crystal that really has none."], "caution": "The crystal's structure or ground state is in some doubt; see the notes after the results.", "structure": {"cell": {"a": 7.56, "b": 7.582, "c": 7.596, "alpha": 63.69, "beta": 63.37, "gamma": 63.35}, "sites": [["Rb", "1a", 0, 0, 0], ["Rb", "1a", 0.278, 0.2168, 0.2555], ["Cd", "1a", 0.7433, 0.5812, 0.5821], ["Pu", "1a", 0.2483, 0.579, 0.5786], ["Pu", "1a", 0.7492, 0.5773, 0.0791], ["Pu", "1a", 0.7501, 0.079, 0.5772], ["O", "1a", 0.0396, 0.5028, 0.9183], ["O", "1a", 0.0665, 0.887, 0.502], ["O", "1a", 0.0946, 0.5122, 0.4988], ["O", "1a", 0.399, 0.6476, 0.6585], ["O", "1a", 0.4357, 0.2751, 0.6454], ["O", "1a", 0.4613, 0.649, 0.2421], ["O", "1a", 0.6754, 0.9226, 0.5042], ["O", "1a", 0.6865, 0.4938, 0.9231], ["O", "1a", 0.6942, 0.9008, 0.8694], ["O", "1a", 0.8174, 0.6537, 0.2376], ["O", "1a", 0.8216, 0.253, 0.2821], ["O", "1a", 0.8323, 0.2371, 0.6424]], "relaxed_in": "r²SCAN", "starting_structure": "a calculated one from the Alexandria database"}, "values": {"band_gap_eV": 2.4, "gap_type": "direct", "valence_top_at": "zone-boundary point k = (0.5, 0.5, 0.5)", "conduction_bottom_at": "zone-boundary point k = (0.5, 0.5, 0.5)", "least_direct_gap_eV": 2.4, "band_gap_with_spin_orbit_eV": null}, "ground_state": {"method": "r²SCAN", "program": "dft", "energy_above_hull_meV_per_atom": 46, "band_gap_eV": 0.88, "band_gap_with_spin_orbit_eV": 0.65, "magnetic_order": "ferrimagnetic"}, "notes_on_the_results": {"notes": ["Both edges belong to the majority spin.", "The valence bands are as high at the zone-boundary point k = (0.5, 0, 0.5), to within 0.01 eV.", "HSE06 with spin–orbit coupling isn't set up here for magnets. The change that the coupling makes in r²SCAN would leave a gap of 2.18 eV, but what it does to this partly filled shell there needn't hold in HSE06.", "The remaining notes are on the crystal's structure and ground state.", "The crystal's relaxation began in space group R-3m with 18 atoms in the primitive cell, and didn't keep that symmetry.", "The ground state's moments on plutonium are the spins alone, without the orbital moments that spin–orbit coupling brings. The real moments on plutonium, and their order, may be quite different, or they may vanish.", "Against the structure on which the magnetic orders were first compared, the lowest one's relaxation strains the crystal by up to 1.6% and shifts atoms by up to 0.76 Å."]}, "run_times": {"this_property": ["HSE06 single point with band energies, 2 runs (18 atoms, 3×3×3 k-mesh, bands at 8 k-points, spin-polarised): 18 to 23 min each on 16 vCPUs (Intel Xeon).", "PBEsol+U single point, 2 runs (18 atoms, 12 k-points, spin-polarised): 58 to 73 s each on 4 vCPUs (Intel Xeon).", "PBEsol+U search for the lowest filling of the orbitals (18 atoms, 12 k-points, spin-polarised, light settings): 2.0 min on 4 vCPUs (Intel Xeon).", "Together these used 11 vCPU-hours."]}}